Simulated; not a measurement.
{"formula": "Ca3La2Au4", "space_group": "P2_1/c", "property": "orbital make-up of the electronic states", "method": {"name": "r²SCAN, with Löwdin's projections of the states", "program": "our DFT code", "known_error": "In our tests on 61 crystals, our DFT code and VASP agreed within 0.05 eV on a centre and 1 point on a share nine times in ten, but another choice of orbitals often changes a share by 10 to 60% of itself, and typically moves a centre by 0.1 eV, or by 0.3 for an early metal's d and 0.7 for a metal's p."}, "notes": ["Our DFT code projects the states on free atoms' orbitals, made orthogonal by Löwdin's method, and our own script averages over energy, so counts and shares are approximate.", "A shell's centre is the mean energy of the middle 80% of its filled states, over all its element's atoms, and its marks are the means around their 10% and 90% points. Its count includes its share of the bonds, so a formally empty shell has one too.", "Energies are from the Fermi level, and states are counted down to −12 eV, or −17 for La 5d. A shell may have gaps between its marks, so its centre is a mean and needn't be a level. Weight in a distant band can pull a mark far out, and the centre too.", "Densities of states are of both spins, and are converged to about 5%, except beside narrow peaks and in dips. Those at the Fermi level are averaged over about 0.1 eV, so beside a steep edge they take in its tail.", "The rest of the states lies in shells that aren't named, such as most elements' outer s, or in no orbital, as between the atoms. Most metals' empty p shells aren't projected on, so their neighbours' counts and shares take in part of that weight.", "The empty d shell of Ca is projected on for the shares, and not for the counts.", "The d shells of Ca and La are wide enough to take in part of the neighbours' states, so their weight in the filled states and at the Fermi level can be too high.", "The f shell of La is empty in the free atom, so its count is mixed in from other states, and its weight in the filled states and at the Fermi level depends much on the projection.", "These states are calculated without spin–orbit coupling, which would split Au 5d."], "values": {"filled_shells": {"La 5d": {"electrons_per_atom": 2.4, "centre_eV": -1.99, "lower_mark_eV": -5.2, "upper_mark_eV": -0.1}, "La 4f": {"electrons_per_atom": 0.1, "centre_eV": -2.1, "lower_mark_eV": -5.1, "upper_mark_eV": -0.1}, "Au 5d": {"electrons_per_atom": 9.7, "centre_eV": -4.94, "lower_mark_eV": -5.5, "upper_mark_eV": -4.4}}, "states_at_the_fermi_level_per_eV_per_atom": 0.71, "mean_states_per_eV_per_atom_in_ranges_from_the_fermi_level": {"−1.5 to 0 eV": 0.52, "−0.3 to 0 eV": 0.73, "0 to 0.3 eV": 0.8, "0 to 1.5 eV": 1.07}, "shares_at_the_fermi_level_percent": {"La 5d": 44, "Ca 3d": 20, "La 4f": 4, "Au 5d": 3, "the rest": 29}, "states_at_the_fermi_level_per_eV_per_atom_of_its_element": {"Ca 3d": 0.42, "La 5d": 1.42, "La 4f": 0.13, "Au 5d": 0.05}}, "structure": {"cell": {"a": 8.168, "b": 8.274, "c": 7.63, "beta": 110.06}, "sites": [["Ca", "2a", 0, 0, 0], ["Ca", "4e", 0.2515, 0.1745, 0.7575], ["La", "4e", 0.3093, 0.6742, 0.9516], ["Au", "4e", 0.0198, 0.6343, 0.1328], ["Au", "4e", 0.4235, 0.0301, 0.1547]], "relaxed_in": "r²SCAN", "starting_structure": "a calculated one from the Alexandria database"}, "ground_state": {"method": "r²SCAN", "program": "our DFT code", "energy_above_hull_meV_per_atom": 16, "magnetic_order": "none"}, "notes_on_the_results": {"notes": ["Within 1.5 eV of the Fermi level the density of states, per eV and atom and averaged over about 0.1 eV, is highest (1.44) at the upper end of that range. Within 1.5 eV of the Fermi level it is lowest (0.36) at −0.75 eV."]}, "run_times": {"this_property": ["Our DFT code, r²SCAN single point with density of states, 2 runs (18 atoms, 5×5×5 k-mesh, 648-point k-mesh for the density of states): 2.5 to 3.6 min each on 16 vCPUs (Intel Xeon).", "Of these, the runs added for the analysis of the shells (methods run: r²SCAN) used 57 vCPU-minutes.", "Of these, the runs added for the analysis of the Fermi level (methods run: r²SCAN) used 40 vCPU-minutes.", "A calculation may also rest on runs that weren't added for it."]}}